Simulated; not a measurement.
{"formula": "La5ZnGe2", "space_group": "I4/mcm", "property": "electric field gradients and quadrupole couplings", "method": {"name": "r²SCAN", "program": "dft", "known_error": "These runs use the DFT code's usual PAW data, as the ground state did."}, "notes": ["The gradients are for atoms at rest. Vzz is the tensor's principal value of largest size. A coupling is the size of eQVzz/h, for the isotope's tabulated quadrupole moment Q (Stone, IAEA, INDC(NDS)-0833, 2021). A site's number counts its element's sites in the structure's order.", "The gradients are those of the magnetic state, whose order, uneven filling of the orbitals or slight distortion can give a site a gradient or an asymmetry that the structure's symmetry forbids. Where it makes a site's atoms differ, the largest is given. An NQR line leaves out the hyperfine field of that order, which would split it."], "caution": "Some of these results are doubtful; see the notes after them.", "values": {"sites": {"La1": {"Vzz_1e21_V_per_m2": 14.1, "asymmetry": 0.0, "Vzz_axis": "along c (towards a neighbouring Zn)", "isotope": "139La", "quadrupole_coupling_size_MHz": 70.2, "highest_NQR_line_MHz": 15.0}, "La2": {"Vzz_1e21_V_per_m2": 9.78, "asymmetry": 0.19, "Vzz_axis": "at 65° to its shortest bond (to Ge)", "isotope": "139La", "quadrupole_coupling_size_MHz": 48.7, "highest_NQR_line_MHz": 10.4}, "Zn": {"Vzz_1e21_V_per_m2": 0.96, "asymmetry": 0.0, "isotope": "67Zn", "quadrupole_coupling_size_MHz": 2.83, "highest_NQR_line_MHz": 0.848}, "Ge": {"Vzz_1e21_V_per_m2": 8.93, "asymmetry": 0.32, "isotope": "73Ge", "quadrupole_coupling_size_MHz": 42.3, "highest_NQR_line_MHz": 6.99}}}, "structure": {"cell": {"a": 8.116, "c": 14.261}, "sites": [["La", "4c", 0, 0, 0], ["La", "16l", 0.1774, 0.6774, 0.1466], ["Zn", "4a", 0, 0, 0.25], ["Ge", "8h", 0.3794, 0.8794, 0]], "relaxed_in": "r²SCAN", "starting_structure": "a calculated one from the Alexandria database"}, "ground_state": {"method": "r²SCAN", "program": "dft", "energy_above_hull_meV_per_atom": 70, "magnetic_order": "ferromagnetic", "kind_of_order_is_decided_in_this_method": false}, "notes_on_the_results": {"notes": ["At Zn and Ge, a coarser mesh of k-points may change the gradient by up to a quarter, or by 0.04 × 10²¹ V/m² where it is small.", "The remaining notes are on the crystal's structure and ground state.", "The magnetic order is undecided, since a rougher run with opposed spins, which are slight within the atomic spheres, ended near or below parallel spins and wasn't followed up. DFT often gives a metal weak moments that the real one lacks, so this one's may not be real."]}, "run_times": {"this_property": ["r²SCAN single point with electric field gradients (16 atoms, 432 k-points, spin-polarised): 3.7 min on 16 vCPUs (Intel Xeon).", "r²SCAN single point with electric field gradients on a coarser k-mesh as a check (16 atoms, 200 k-points, spin-polarised): 4.8 min on 4 vCPUs (Intel Xeon).", "Together these used 78 vCPU-minutes."]}}